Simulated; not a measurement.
{"formula": "K2U3TaO12", "space_group": "C2/m", "property": "electric field gradients and quadrupole couplings", "method": {"name": "r²SCAN+U (U = 1 eV on uranium)", "program": "dft", "known_error": "In our tests on 74 crystals, none a known magnet or with a U, 83 quadrupole couplings lay typically 10% from the measured ones, but small ones can be far off, and in four salts with nearly degenerate d orbitals Fe's Mössbauer splittings were mostly 1.6 to 3 times too large."}, "notes": ["The gradients are for atoms at rest. Vzz is the tensor's principal value of largest size. A coupling is the size of eQVzz/h, for the isotope's tabulated quadrupole moment Q (Stone, IAEA, INDC(NDS)-0833, 2021). A site's number counts its element's sites in the structure's order.", "Spin–orbit coupling is left out, which can move the gradients at and beside U and Ta. In our tests it moved some heavy elements' by next to nothing, and Bi's in Bi₂Se₃ by over half.", "The gradients are those of the magnetic state, whose order, uneven filling of the orbitals or slight distortion can give a site a gradient or an asymmetry that the structure's symmetry forbids. Where it makes a site's atoms differ, the largest is given. An NQR line leaves out the hyperfine field of that order, which would split it.", "The remaining notes are on the crystal's structure and ground state.", "The ground state's moments on uranium are the spins alone, without the orbital moments that spin–orbit coupling brings. The real moments on uranium, and their order, may be quite different, or they may vanish.", "In our tests on UO₂, CeO₂ and CeF₃, the gap in r²SCAN+U was about 1 to 3 eV too narrow (against the measured gaps in Chen and Kaltsoyannis, J. Phys. Chem. C 126, 11426, 2022; Lukens et al., Chemical Science, 2023; and Itoh et al., Journal of Luminescence, 2009).", "With spin–orbit coupling a gap in r²SCAN+U is usually too narrow, so it needn't be nearer the real one than the gap without.", "r²SCAN+U can choose the wrong magnetic order, or give one to a crystal that really has none.", "With a U, an order of the f orbitals can distort a crystal far more than it really does."], "caution": "The crystal's structure or ground state is in some doubt; see the notes after the results.", "values": {"sites": {"K": {"Vzz_1e21_V_per_m2": -0.5, "asymmetry": 0.56, "Vzz_axis": "towards a neighbouring O", "isotope": "39K", "quadrupole_coupling_size_MHz": 0.726, "highest_NQR_line_MHz": 0.382}, "U1": {"Vzz_1e21_V_per_m2": null}, "U2": {"Vzz_1e21_V_per_m2": null}, "Ta": {"Vzz_1e21_V_per_m2": -6.73, "asymmetry": 0.52, "isotope": "181Ta", "quadrupole_coupling_size_MHz": 516, "highest_NQR_line_MHz": 107}, "O1": {"Vzz_1e21_V_per_m2": 1.48, "asymmetry": 0.75, "isotope": "17O", "quadrupole_coupling_size_MHz": 0.917, "highest_NQR_line_MHz": 0.253}, "O2": {"Vzz_1e21_V_per_m2": 2.48, "asymmetry": 0.3, "isotope": "17O", "quadrupole_coupling_size_MHz": 1.54, "highest_NQR_line_MHz": 0.453}, "O3": {"Vzz_1e21_V_per_m2": 2.34, "asymmetry": 0.26, "isotope": "17O", "quadrupole_coupling_size_MHz": 1.45, "highest_NQR_line_MHz": 0.429}, "O4": {"Vzz_1e21_V_per_m2": 2.06, "asymmetry": 0.51, "isotope": "17O", "quadrupole_coupling_size_MHz": 1.28, "highest_NQR_line_MHz": 0.366}}}, "structure": {"cell": {"a": 13.187, "b": 7.962, "c": 7.661, "beta": 123.57}, "sites": [["K", "4i", 0.3141, 0, 0.9706], ["U", "2a", 0, 0, 0], ["U", "4f", 0.25, 0.25, 0.5], ["Ta", "2c", 0, 0, 0.5], ["O", "4i", 0.0619, 0, 0.8017], ["O", "4i", 0.3139, 0, 0.5713], ["O", "8j", 0.1229, 0.1744, 0.5618], ["O", "8j", 0.1335, 0.1957, 0.1866]], "relaxed_in": "r²SCAN+U (U = 1 eV on uranium)", "starting_structure": "a calculated one from the Alexandria database"}, "ground_state": {"method": "r²SCAN+U", "program": "dft", "energy_above_hull_meV_per_atom": 73, "magnetic_order": "antiferromagnetic", "kind_of_order_is_decided_in_this_method": false}, "notes_on_the_results": {"notes": ["In 10²¹ V/m², Vzz comes out as −14.0 (asymmetry 0.56) at U1 and −24.8 (asymmetry 0.35) at U2. That isn't given as a value, since the f shell may be partly filled, and this calculation can't be relied on for which of its orbitals are filled.", "The remaining notes are on the crystal's structure and ground state.", "The crystal's relaxation began in space group R-3m with 18 atoms in the primitive cell, and didn't keep that symmetry.", "The magnetic order is undecided, since the lowest states are too close to rank with confidence. The spins lie 7.7 Å or more apart and hardly couple, so they would be paramagnetic at all but the lowest temperatures.", "The electrons with a U may settle in several states, and this is the lowest that a search found in this cell.", "The ground state's band edges weren't searched for again with spin–orbit coupling, so its gap with that may be too wide."]}, "run_times": {"this_property": ["r²SCAN+U single point with electric field gradients (36 atoms, 64 k-points, spin-polarised): 2.2 min on 16 vCPUs (Intel Xeon)."]}}